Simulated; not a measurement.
{"formula": "YCu4In", "space_group": "F-43m", "property": "vacancy", "of": {"defect": "Y vacancy", "charge": 0}, "method": {"name": "r²SCAN supercell, relaxed in a fixed cell", "program": "dft", "known_error": "In 25 pure metals the vacancy's energy was 0.3 eV from the measured one on average and up to 1.1 eV off; no alloy or metallic compound was checked, and of magnetic compounds only two oxides, whose O vacancies were 0.3 and 0.9 eV too high."}, "notes": ["It is in a supercell of 48 atoms that repeats every 10.2 Å.", "In the compound the chemical potential of Y is at most its element's, and wherever it is lower, the vacancy costs less by as much."], "caution": "Some of these results are doubtful; see the notes after them.", "values": {"formation_energy_with_its_atom_put_in_its_element_eV": 2.73, "the_same_with_no_atom_moved_eV": 3.28, "element_as": "hcp Y (space group P6_3/mmc, ferromagnetic in r²SCAN, unlike the real metal; the moments lower that metal by about 40 meV per Y atom)", "change_of_net_moment_muB": 0.0}, "structure": {"cell": {"a": 7.178}, "sites": [["Y", "4a", 0, 0, 0], ["Cu", "16e", 0.6246, 0.6246, 0.6246], ["In", "4c", 0.25, 0.25, 0.25]], "relaxed_in": "r²SCAN", "starting_structure": "a calculated one from the Materials Project"}, "ground_state": {"method": "r²SCAN", "program": "dft", "energy_above_hull_meV_per_atom": 0, "magnetic_order": "none"}, "notes_on_the_results": {"notes": ["The energy with no atom moved is rough, since it adds the gain by relaxing as found on the relaxation's coarser k-points.", "Relaxing moves the nearest atoms: 12 Cu by 0.01 Å inwards; 4 In by 0.34 Å inwards.", "The defect shifts the Fermi level of so small a cell, so the energy can lie 0.5 eV above a lone defect's.", "The final run's finer k-points raised the vacancy's energy by 0.11 eV, which is included. A learned potential (PET-OMat) gave DFT its first guess, and found no other low minimum by pushing the atoms around this vacancy. From the undistorted crystal, DFT reached the same energy.", "The remaining notes are on the crystal's structure and ground state.", "The ground state's bands, in r²SCAN, touch or overlap only slightly, and that functional can close a real gap."]}, "run_times": {"this_property": ["The learned potential PET-OMat, relaxations of a supercell with a vacancy (47 atoms, 1 defect position): 33 s on 16 vCPUs (AMD EPYC).", "r²SCAN relaxation in a fixed cell, 3 runs (3×3×3 k-mesh): from 19 s (47 atoms, 4 steps) to 22 s (47 atoms, 5 steps) on 16 vCPUs (AMD EPYC), summing to 61 s.", "r²SCAN single point, 5 runs (47 atoms): from 27 s (3×3×3 k-mesh, spin-polarised) to 56 s (6×6×6 k-mesh) on 16 vCPUs (AMD EPYC), summing to 2.9 min.", "r²SCAN single point, 3 runs: from 6 s (6 atoms, 6×6×6 k-mesh) to 49 s (47 atoms, 3×3×3 k-mesh) on 4 vCPUs (AMD EPYC), summing to 67 s.", "Together these used 76 vCPU-minutes.", "Its runs, timed or not, include those on the perfect crystal, but not any shared ones behind its element's energy."]}}